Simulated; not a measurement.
{"formula": "K3MnRh3S8", "space_group": "R-3m", "property": "relaxed structure and formation energy", "method": {"name": "r²SCAN", "program": "dft", "known_error": "On compounds other than oxides and halides in our tests, it missed measured formation enthalpies by 0.06 eV per atom and volumes by 1.6% on average. Its competing phases and elements may have used any of our builds. Put on one zero, their energies agreed within 0.13 meV per atom in nine of ten, but about one magnetic run in fifty ended in another state."}, "notes": ["A learned potential took the relaxation's first steps, and DFT finished it. No distortion of lower symmetry was looked for, except any that an order of spins or orbitals brings, so the crystal may be unstable against one.", "The hull is built from a list of measured and predicted phases of these elements, in the same method. Most of those were relaxed by a learned potential and then loosely by DFT, which in a few left the potential's cell as it was.", "In our tests the cohesive energies of 22 transition metals missed by 0.4 eV per atom on average, and a compound carries its elements' errors in proportion.", "A label such as S1 counts that element's sites, in the structure's order.", "Our list of phases has no other structure of this formula, so none was compared.", "Its gap is called direct or indirect in the zone of the magnetic cell, which is twice as large as the crystal's primitive cell and folds its bands.", "r²SCAN can choose the wrong magnetic order, or give one to a crystal that really has none."], "caution": "Some of these results are doubtful; see the notes after them.", "structure": {"cell": {"a": 7.171, "c": 21.316}, "sites": [["K", "9d", 0.5, 0, 0.5], ["Mn", "3a", 0, 0, 0], ["Rh", "9e", 0.5, 0, 0], ["S", "6c", 0, 0, 0.2773], ["S", "18h", 0.1668, 0.8332, 0.0568]], "relaxed_in": "r²SCAN", "before_relaxation": {"source": "a calculated one from the Alexandria database", "space_group": "R-3m", "cell": {"a": 7.241, "c": 21.267}, "sites": [["K", "9d", 0.5, 0, 0.5], ["Mn", "3a", 0, 0, 0], ["Rh", "9e", 0.5, 0, 0], ["S", "6c", 0, 0, 0.2779], ["S", "18h", 0.1659, 0.8341, 0.0561]]}}, "values": {"formation_energy_eV_per_atom": -0.935, "energy_above_hull_meV_per_atom": 9, "cohesive_energy_eV_per_atom": 3.98, "band_gap_eV": 0.73, "gap_is_direct": true, "least_direct_gap_eV": 0.73, "density_g_per_cm3": 3.87, "volume_Å3_per_atom": 21.09, "magnetic_order": "antiferromagnetic", "kind_of_order_is_decided_in_this_method": true, "net_moment_μB_per_formula_unit": 0.0, "dimensions_of_bonding": 3, "is_polar": false, "nearest_neighbours_Å": {"Rh–S": 2.39, "Mn–S": 2.4, "K–S": 3.13}, "neighbours": {"K": "6 S (4 at 3.13 and 2 at 3.14 Å)", "Mn": "6 S at 2.40 Å [MnS₆ octahedron, angles 83 to 97°]", "Rh": "6 S (2 at 2.39 and 4 at 2.40 Å) [RhS₆ octahedron, angles 83 to 97°]", "S1": "3 Rh at 2.39 Å and 3 K at 3.14 Å", "S2": "2 Rh at 2.40 Å, 1 Mn at 2.40 Å and 2 K at 3.13 Å"}, "shortest_distances_of_other_pairs_Å": {"K–K": 3.59, "Mn–Rh": 3.59, "Rh–Rh": 3.59}, "lowest_mixture_of_other_formulas": [{"formula": "K2MnRh2S6", "space_group": "C2/m", "share_of_atoms": 0.733, "formation_energy_eV_per_atom": -0.944, "structure_is_from": "Alexandria"}, {"formula": "KRhS2", "space_group": "R-3m", "share_of_atoms": 0.267, "formation_energy_eV_per_atom": -0.945, "structure_is_from": "Alexandria"}], "energy_above_that_mixture_meV_per_atom": 9}, "notes_on_the_results": {"notes": ["Through its 6 S, Mn shares edges with 6 Rh. Through its 6 S, Rh shares edges with 2 Mn and 4 Rh. That count leaves out K.", "The formation energy is relative to bcc K, antiferromagnetic δ-Mn (lower in r²SCAN than its usual form), fcc Rh and orthorhombic S₈.", "A non-collinear magnetic order, of which none was calculated, is likely to be lower.", "Without a U, the gap in r²SCAN of a compound with moments on an open d shell can be several times too narrow."]}, "run_times": {"relaxation_and_ground_state": ["The learned potential PET-OMat, first guess at the structure, which DFT may not use (15 atoms): 10 s on 4 vCPUs (AMD EPYC).", "r²SCAN single point, 4 runs (15 atoms, spin-polarised): from 10 s (50 k-points, light settings) to 23 s (128 k-points) on 4 vCPUs (Intel Xeon), summing to 59 s.", "r²SCAN single point, 4 runs (30 atoms, spin-polarised): from 9 s (32 k-points, light settings) to 46 s (64 k-points) on 16 vCPUs, summing to 79 s.", "r²SCAN relaxation (15 atoms, 4×4×4 k-mesh, spin-polarised, 6 steps): 16 s on 16 vCPUs (Intel Xeon).", "r²SCAN single point with band energies, 3 runs (30 atoms, 64 k-points, spin-polarised): from 44 s (bands at 92 k-points) to 70 s (bands at 37 k-points) on 16 vCPUs, summing to 2.7 min.", "Together these used 73 vCPU-minutes."]}}